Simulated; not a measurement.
{"formula": "Rb2NpI2Cl4", "space_group": "I4/mmm", "property": "Bader charges", "method": {"name": "r²SCAN+U (U = 1 eV on Np), with Bader's analysis of the density", "program": "our DFT code", "known_error": "In our tests on over 100 crystals, our DFT code's and VASP's mean charges of an element differed by 0.01 e in the median, and by about 0.3 e at most, in perchlorates, where our DFT code's match a calculation with all the electrons."}, "notes": ["A Bader charge is not an oxidation state: in a salt it's usually smaller, and in an alloy it also counts how the atoms share the space.", "Our own script averages the atoms' charges, and gives any maximum of the density on a bond between two like atoms of a non-metal or metalloid to those atoms.", "The values leave out spin–orbit coupling.", "The remaining notes are on the crystal's structure and ground state.", "The ground state's moments on neptunium are the spins alone, without the orbital moments that spin–orbit coupling brings. The real moments on neptunium, and their order, may be quite different, or they may vanish.", "With spin–orbit coupling a gap in r²SCAN+U is usually too narrow, so it needn't be nearer the real one than the gap without.", "r²SCAN+U can choose the wrong magnetic order, or give one to a crystal that really has none."], "structure": {"cell": {"a": 7.704, "c": 11.359}, "sites": [["Rb", "4d", 0, 0.5, 0.25], ["Np", "2a", 0, 0, 0], ["I", "4e", 0, 0, 0.2662], ["Cl", "8h", 0.238, 0.238, 0]], "relaxed_in": "r²SCAN+U (U = 1 eV on Np)", "starting_structure": "a calculated one from the Alexandria database"}, "values": {"mean_charges_e": {"Rb": 0.89, "Np": 2.21, "I": -0.61, "Cl": -0.69}, "mean_basin_volumes_Å3": {"Rb": 32.3, "Np": 19.0, "I": 52.0, "Cl": 36.7}}, "ground_state": {"method": "r²SCAN+U", "program": "our DFT code", "energy_above_hull_meV_per_atom": 51, "magnetic_order": "antiferromagnetic"}, "notes_on_the_results": {"notes": ["The remaining notes are on the crystal's structure and ground state.", "The spins lie 7.7 Å or more apart and hardly couple, so they would be paramagnetic at all but the lowest temperatures."]}, "run_times": {"this_property": ["Our DFT code, r²SCAN+U single point with Bader charges (18 atoms, 64 k-points, spin-polarised): 37 s on 16 vCPUs (Intel Xeon)."]}}